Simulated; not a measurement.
{"formula": "Ca2Al2O5", "space_group": "Fmmm", "property": "self-trapping of a carrier as a small polaron", "of": {"carrier": "electron"}, "method": {"name": "r²SCAN supercell at one k-point, searched from several distortions in PBEsol, with the carrier's self-interaction avoided by taking its energy from an orbital of the distorted, neutral cell and its forces from a run with a twentieth of it, and corrected for the cell's size", "program": "VASP 6.6.1, with our DFT code for the permittivities, and pydefect 0.10.1 for the correction", "known_error": "In 34 cases in oxides and halides, of which only three were free holes, it agreed with measurement on whether a carrier traps itself."}, "notes": ["The supercell has 90 atoms, and its images lie 11.0 Å apart. In that cell, at one mean-value k-point, away from Γ, VASP relaxed four starting distortions with PBEsol, and then with r²SCAN the lowest that stayed localised. In r²SCAN, at that k-point, the undistorted cell's lowest empty orbital is 56% on O, 22% on Ca and 22% on Al, counting only what lies within spheres about the atoms, which would miss much of it if it is s-like. The electron's level is the energy of the lowest empty orbital of the distorted, neutral cell.", "The remaining notes are on the crystal's structure and ground state.", "The crystal lies 28 meV per atom above another structure of this formula, a measured one (COD 9002389) in space group Ima2.", "The gap in r²SCAN is typically 20 to 30% too narrow, by our tests."], "caution": "Some of these results are doubtful; see the notes after them.", "structure": {"cell": {"a": 7.439, "b": 7.616, "c": 14.447}, "sites": [["Ca", "16m", 0, 0.227, 0.1437], ["Al", "8d", 0.25, 0, 0.25], ["Al", "8g", 0.3232, 0, 0], ["O", "8f", 0.25, 0.25, 0.25], ["O", "8h", 0, 0.3356, 0], ["O", "8i", 0, 0, 0.2619], ["O", "16n", 0.2185, 0, 0.1082]], "relaxed_in": "r²SCAN", "starting_structure": "a calculated one from the Alexandria database"}, "values": {"trapping_energy_eV": null}, "ground_state": {"method": "r²SCAN", "program": "our DFT code", "energy_above_hull_meV_per_atom": 28, "magnetic_order": "none"}, "notes_on_the_results": {"notes": ["The numbers below aren't settled, and the electron may not be trapped at all, since it is spread over many atoms, and bound only by the correction for the cell's size.", "The electron traps itself, and gains 0.25 eV over a free one at the conduction-band bottom. Its level lies 2.11 eV below that edge, and the distortion costs 1.86 eV of that. But little of this electron lies on any one atom. Beside defects, such electrons came out up to 1 eV deeper than in HSE06, so it may really be free.", "11% of its orbital is on one O, with 48% in all on five more O and 16% in all on two Al, up to 4.3 Å away. The first O's 2 bonds to Al, of 1.81 Å, change by between −0.05 and +0.06 Å, and its 2 bonds to Ca, of 2.24 Å, shorten by 0.02 Å. The O moves 0.21 Å relative to those neighbours.", "These energies already include pydefect's correction for the cell's small size, mostly for the ions' polarisation beyond it. It lowers the electron's energy by 0.45 eV and deepens its level by 0.89 eV, but those parts depend on the supercell, and only the totals belong to the crystal. The correction uses a high-frequency permittivity of 3.2, and a static permittivity of 9.8 to 11.7 by axis.", "Starting from a distortion around Ca didn't leave the electron there in PBEsol.", "Hopping barrier: not settled, since at a hop's midpoint the carrier spreads too far for this cell to show whether it is still bound."]}, "run_times": {"this_property": ["Our DFT code, r²SCAN single point (18 atoms, 45 k-points): 8 s on 4 vCPUs (AMD EPYC).", "Our DFT code, r²SCAN DFPT Γ-point phonons, permittivity and Born charges with their ground state (18 atoms, 45 k-points, further k-points of its own for the field's response): 24 s on 16 vCPUs (AMD EPYC).", "pydefect, finite-size charge corrections, 3 runs: 2 to 3 s each on 4 vCPUs (AMD EPYC), summing to 8 s."]}}